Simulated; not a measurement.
{"material": "amorphous Hf₄₉Ti₂₆Al₁₈Sc₇ oxide", "family": "amorphous high-κ oxides", "design": {"base": "Hf", "second": "Al", "second_percent": 18, "third": "Ti", "third_percent": 26, "fourth": "Sc", "fourth_percent": 7, "nitrogen": 0}, "nominal_atomic_percent": {"Al": 6.26, "Hf": 17.04, "O": 65.22, "Sc": 2.43, "Ti": 9.04}, "method": "One cell of this glass, which learned potentials quenched from the melt and DFT then relaxed. One cell's values scatter about the glass's. Springs kept the hot anions from pairing. So fast a quench leaves more disorder than a real glass has, and the composition may really crystallise or unmix. VASP then calculated the cells in r²SCAN+rVV10 at one k-point, without spin. A cell counts as relaxed if no force is over 0.15 eV/Å. A learned potential proposes how the ions follow a strain or a field, and directions in which it slides are pinned. That can leave one cell's modulus a fifth too high. The moduli are Voigt's averages, an upper bound. Neighbours are counted within 1.32 times the cation's usual distance to its three nearest anions, and their means are over the cations. The mean bond length averages each kind of bond's median. The formation energy is from the elements' crystals and molecules, whose runs had their own cutoff and k-meshes, with no correction. The electrons' responses are plain r²SCAN's. The spectrum is of independent electrons on a finer mesh, with the empty bands raised by HSE06's shift. Tauc's line is fitted where α is 30,000 to 200,000 per cm, and no gap is given where it ends well below the cells' lowest transitions. The index is at 633 nm, from ε∞ in a finite field, with that spectrum's dispersion.", "check_against_measurements": {"summary": "Against measurements on dense films and bulk glasses of oxides and oxynitrides, this method's mean error, and its root-mean-square error in a change, were: density 1% low and 5% (45 cases); Young's modulus 18% low and 21% (29 cases); index 1% high and 3% (34 cases); dielectric constant κ 3% low and 37% (76 cases); Tauc gap 13% low and 23% (31 cases, and 1 with no value). Over amorphous materials of all sorts, they were 1% high and 2% for 50 bond lengths, and 1% high and 13% for 53 coordination numbers. No formation energy or thermal conductivity was compared.", "properties": {"density": {"bar": "met", "least_change_taken_as_resolved": "12%"}, "Young's modulus": {"bar": "missed, with an error in a change of 21% (23% among films), against a bar of 11% and 64% for predicting no change", "least_change_taken_as_resolved": "26%"}, "refractive index": {"bar": "missed, with an error in a change of 4.1% among films, against a bar of 3.5% and 19% for predicting no change", "least_change_taken_as_resolved": "7%"}, "dielectric constant κ": {"bar": "missed, with an error in a change of 37% (45% among films), against a bar of 15% and 90% for predicting no change", "least_change_taken_as_resolved": "57%"}, "Tauc gap": {"bar": "missed, with an error in a change of 23%, against a bar of 9% and 39% for predicting no change", "least_change_taken_as_resolved": "26%"}, "mean bond length": {"bar": "missed, with an error in a change of 2.7% among films, against a bar of 2% and 22% for predicting no change", "least_change_taken_as_resolved": "4%"}, "mean coordination number": {"bar": "missed, with an error in a change of 13% (15% among films), against a bar of 10% and 69% for predicting no change", "least_change_taken_as_resolved": "17%"}}}, "atoms_in_the_cell": {"Al": 6, "Hf": 17, "O": 64, "Sc": 2, "Ti": 9}, "density_g_per_cm3": 6.911, "youngs_modulus_gpa": 122.654, "mean_coordination": 5.912, "mean_bond_length_angstrom": 2.013, "formation_energy_ev_per_atom": -3.528, "bulk_modulus_gpa": 136.563, "shear_modulus_gpa": 45.417, "failures": [], "structure_from_the_learned_potential": {"cubic_cell_side_angstrom": 10.464, "positions_angstrom": {"Al": [[9.384, 3.134, 6.194], [7.256, 8.909, 0.504], [9.552, 0.844, 0.625], [2.403, 4.494, 9.866], [4.069, 7.976, 7.217], [1.668, 4.804, 4.806]], "Hf": [[7.461, 1.545, 9.002], [4.673, 8.95, 2.122], [6.654, 3.267, 0.843], [4.083, 1.112, 9.233], [9.852, 7.878, 10.02], [6.261, 6.048, 2.11], [0.124, 5.356, 7.361], [4.252, 3.04, 3.336], [1.955, 9.199, 8.677], [6.133, 7.008, 5.15], [1.38, 3.318, 1.767], [1.033, 2.116, 9.049], [1.698, 7.226, 1.881], [1.225, 7.762, 5.296], [4.48, 6.683, 9.95], [7.516, 5.423, 8.619], [6.56, 2.92, 6.198]], "O": [[5.654, 1.424, 7.469], [4.965, 3.548, 5.127], [2.786, 1.756, 2.395], [0.132, 2.378, 0.417], [1.385, 0.385, 7.51], [2.498, 3.522, 5.868], [9.427, 6.132, 3.809], [3.02, 7.464, 8.689], [1.113, 4.237, 8.727], [3.96, 9.856, 8.236], [6.205, 5.439, 10.436], [1.981, 0.427, 9.954], [3.8, 5.001, 8.994], [1.771, 5.183, 0.914], [10.448, 8.84, 8.343], [4.468, 6.472, 6.151], [5.469, 7.411, 8.378], [7.862, 8.224, 4.451], [6.724, 10.063, 9.443], [8.055, 9.63, 7.121], [7.722, 7.452, 1.751], [8.237, 1.917, 7.088], [3.516, 0.966, 5.477], [5.985, 2.078, 2.565], [8.153, 3.225, 4.877], [7.481, 7.071, 6.857], [6.856, 5.542, 4.067], [7.77, 7.762, 9.462], [7.79, 4.541, 1.975], [10.109, 7.056, 6.299], [0.224, 2.38, 7.12], [10.206, 9.474, 5.57], [0.26, 8.572, 3.378], [2.493, 4.051, 3.383], [4.058, 10.437, 0.732], [9.001, 9.491, 0.56], [2.621, 9.181, 2.495], [6.475, 1.139, 5.11], [2.597, 2.861, 10.463], [2.947, 2.236, 8.009], [1.768, 6.466, 3.821], [7.94, 1.638, 0.675], [6.045, 4.487, 7.397], [2.558, 8.607, 6.423], [3.599, 7.076, 1.27], [10.182, 3.613, 2.82], [5.034, 4.327, 2.02], [1.866, 5.906, 6.306], [9.548, 6.119, 8.97], [0.403, 0.424, 1.947], [9.535, 0.944, 9.181], [5.611, 2.157, 9.975], [5.676, 7.983, 0.588], [0.787, 1.284, 4.776], [0.018, 4.343, 5.391], [5.149, 10.067, 3.871], [6.575, 9.874, 1.861], [10.197, 6.908, 1.381], [8.631, 0.457, 3.539], [7.718, 3.578, 9.471], [8.744, 4.501, 7.197], [1.341, 8.381, 0.094], [5.263, 7.388, 3.343], [5.489, 8.875, 6.343]], "Sc": [[9.855, 0.288, 7.243], [3.937, 4.669, 6.914]], "Ti": [[9.181, 7.551, 2.841], [2.342, 0.231, 1.435], [8.731, 8.28, 6.02], [6.794, 8.706, 8.174], [2.015, 1.775, 6.187], [5.087, 0.186, 5.831], [8.792, 4.425, 3.566], [10.347, 0.065, 3.76], [6.743, 0.555, 3.265]]}}, "structure_relaxed_by_dft": {"cubic_cell_side_angstrom": 10.444, "positions_angstrom": {"Al": [[9.343, 3.135, 6.201], [7.243, 8.903, 0.501], [9.552, 0.841, 0.641], [2.412, 4.486, 9.817], [4.063, 7.891, 7.172], [1.638, 4.833, 4.778]], "Hf": [[7.441, 1.572, 9.035], [4.641, 8.87, 2.036], [6.661, 3.236, 0.924], [4.119, 1.163, 9.209], [9.838, 7.881, 9.977], [6.249, 5.983, 2.148], [0.111, 5.379, 7.338], [4.219, 2.972, 3.403], [1.994, 9.208, 8.645], [6.125, 6.948, 5.153], [1.407, 3.332, 1.759], [1.027, 2.12, 9.032], [1.698, 7.203, 1.842], [1.211, 7.774, 5.269], [4.49, 6.657, 9.913], [7.485, 5.414, 8.604], [6.521, 2.825, 6.243]], "O": [[5.709, 1.585, 7.697], [4.947, 3.513, 5.175], [2.777, 1.749, 2.37], [0.163, 2.373, 0.438], [1.403, 0.397, 7.465], [2.445, 3.577, 5.869], [9.386, 6.16, 3.782], [3.021, 7.444, 8.635], [1.108, 4.234, 8.698], [3.992, 9.848, 8.252], [6.183, 5.445, 0.008], [1.984, 0.439, 9.915], [3.814, 4.979, 8.955], [1.796, 5.192, 0.886], [0.009, 8.845, 8.309], [4.439, 6.407, 6.124], [5.484, 7.347, 8.328], [7.802, 8.234, 4.431], [6.734, 10.064, 9.466], [8.028, 9.615, 7.127], [7.673, 7.426, 1.712], [8.234, 1.894, 7.093], [3.521, 1.155, 5.306], [5.998, 2.042, 2.668], [8.114, 3.178, 4.886], [7.471, 7.047, 6.822], [6.857, 5.486, 4.093], [7.758, 7.783, 9.418], [7.808, 4.531, 2.013], [10.062, 7.074, 6.28], [0.229, 2.376, 7.085], [10.183, 9.475, 5.551], [0.249, 8.566, 3.375], [2.505, 4.046, 3.393], [4.043, 10.41, 0.722], [8.992, 9.467, 0.584], [2.602, 9.135, 2.458], [6.385, 0.986, 5.175], [2.615, 2.858, 10.415], [2.95, 2.254, 7.95], [1.734, 6.462, 3.779], [7.954, 1.634, 0.745], [6.069, 4.484, 7.366], [2.624, 8.637, 6.328], [3.638, 7.035, 1.282], [10.201, 3.639, 2.828], [5.047, 4.263, 2.09], [1.817, 5.964, 6.262], [9.529, 6.129, 8.953], [0.398, 0.399, 1.942], [9.538, 0.944, 9.186], [5.586, 2.118, 10.141], [5.639, 8.047, 0.471], [0.804, 1.292, 4.739], [10.417, 4.368, 5.37], [5.008, 9.991, 3.791], [6.558, 9.817, 1.904], [10.176, 6.903, 1.356], [8.612, 0.491, 3.547], [7.676, 3.576, 9.494], [8.732, 4.489, 7.22], [1.369, 8.361, 0.069], [5.291, 7.372, 3.336], [5.455, 8.812, 6.306]], "Sc": [[9.836, 0.284, 7.242], [3.964, 4.597, 6.899]], "Ti": [[9.142, 7.566, 2.793], [2.337, 0.22, 1.41], [8.679, 8.274, 6.0], [6.741, 8.736, 8.171], [2.019, 1.819, 6.184], [4.906, 0.007, 5.531], [8.8, 4.416, 3.612], [10.343, 0.076, 3.763], [6.772, 0.525, 3.288]]}}, "run_times": ["melt and quench on the learned potential PET-MAD-S 1.6 (with VASP's single points, to correct its pressure), 6 runs (98 to 103 atoms): 6,784 to 7,699 s each on 4 vCPUs (AMD EPYC).", "r²SCAN+rVV10 relaxation in VASP, 6 runs (98 to 103 atoms): 828 to 2,090 s each on 16 vCPUs (AMD EPYC, Intel Xeon).", "r²SCAN response to a field in VASP, 4 runs (98 to 103 atoms): 935 to 2,497 s each on 16 vCPUs (AMD EPYC, Intel Xeon).", "r²SCAN+rVV10 force constants in VASP, 4 runs (98 to 103 atoms): 772 to 1,124 s each on 16 vCPUs (AMD EPYC).", "r²SCAN+rVV10 elastic constants in VASP, 6 runs (98 to 103 atoms): 1,103 to 4,083 s each on 16 vCPUs (AMD EPYC, Intel Xeon).", "HSE06 levels in VASP, 4 runs (98 to 103 atoms): 168 to 290 s each on 16 vCPUs (AMD EPYC, Intel Xeon).", "r²SCAN optical spectrum in VASP, 4 runs (98 to 103 atoms): 540 to 622 s each on 16 vCPUs (AMD EPYC, Intel Xeon)."]}